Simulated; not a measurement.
{"subject": "In₂O₃ with I on 4.17% of the O sites (1.9×10²¹ cm⁻³)", "series": ["Dopants on 4.17% of the O sites of In₂O₃ (1.9×10²¹ cm⁻³)", "I on O in In₂O₃"], "host": {"name": "In₂O₃", "space_group": "Ia-3", "conventional_vectors_ang": {"a": [0.0, 0.0, -10.157], "b": [0.0, 10.157, 0.0], "c": [10.157, 0.0, 0.0]}, "about": "Its lattice was relaxed beforehand in our DFT code, with r²SCAN.", "conduction_edge_at": "Γ", "valence_edge_at": "0.19 of the way from Γ to H"}, "cell": {"about": "One neutral dopant in a periodic cell with the undoped lattice, so the dopants form an ordered array, all of them substitutional, with no pairs, clusters or compensating defects. It doesn't show whether so much can be dissolved, or how much of it would be active in a real sample. In particular, one neutral dopant can't form a negative DX centre by taking another's electron.", "formula": "In16O23I", "nearest_dopants_apart_ang": 8.8, "vectors_ang": [[-5.078, 5.078, 5.078], [5.078, -5.078, 5.078], [5.078, 5.078, -5.078]]}, "structure": {"method": "r²SCAN in VASP 6.6.1 (our patched build), on a k-mesh of 3×3×3, through Γ, with our own optimiser. PBEsol first relaxed 6 starts with no symmetry in a cell of 80 atoms: the dopant on its site, with its neighbours moved out or in, with a bond broken in either of two ways, and shaken. r²SCAN then relaxed the lowest few there, each with the symmetry that it nearly had, and the best once more with no symmetry and a bond stretched. The lowest, and up to three others that might be lower at this concentration, were then relaxed in this cell. A form with less symmetry is taken only if it's lower by about 0.03 eV. In r²SCAN, a dopant whose valence differs from the replaced atom's began with a moment, and unless one is given lost it, or was lower without it. A hybrid's own relaxation, which wasn't run, might trap a carrier that this leaves free.", "site": "O site, beside 4 In", "point_group": "1", "keeps_the_site's_symmetry": true, "dopant's_move_ang": 0.43, "bonds_ang": ["In 2.557", "In 2.680", "In 2.682", "In 2.803"], "the_replaced_atom's_bonds_ang": ["In 2.135", "In 2.183", "In 2.205", "In 2.228"], "atoms_near_the_dopant_ang": ["I 0.000 0.000 0.000", "In -0.953 0.952 2.173", "In -0.771 -2.078 -1.506", "In 2.103 0.633 -1.540", "O -1.821 1.968 0.239", "In 1.538 -1.860 1.426", "O 0.601 -0.787 -2.698", "O 2.957 -0.773 0.225", "O 0.656 -0.446 2.964", "O 0.707 2.029 -2.252", "O -2.206 -0.519 -2.220", "O 0.637 -3.102 -0.214", "O -2.142 -0.789 2.541", "O -2.097 -2.731 0.173", "O 0.535 2.404 2.570", "O 2.926 2.015 -0.252", "In -0.767 0.734 -3.411", "In -0.772 3.309 -1.183", "In -3.275 1.060 -1.162", "O -2.052 2.267 -2.562", "In 2.043 3.286 1.320", "O 0.238 -3.217 2.562"]}, "lattice_strain": {"method": "r²SCAN in VASP 6.6.1 (our patched build): the doped cell's stress, less the undoped cell's and corrected for the plane waves' cutoff and the forces left on its atoms, over the host's stiffness. This is the strain that would free the cell, to first order, averaged over the dopant's orientations. It includes the free carriers' own effect. The bands below are at the undoped lattice, and the gap's further change is the undoped host's under this strain, in r²SCAN.", "known_error": "Against measured lattices, for 17 dopants in Si, Ge, diamond, GaAs, GaSb and two oxides, the median error in the strain over the dopants' density was 0.25 Å³, or 9%, with every sign right, which passed our check. In those oxides, Nb's in SrTiO₃ was 1% too large, and Sn's in In₂O₃ 37% too small. It has no layered host.", "mean_linear_strain_percent": 1.853, "linear_strain_over_the_dopants'_density_ang3": 9.71, "gap's_further_change_eV": -0.315}, "bands": {"method": "Each method is a self-consistent run in VASP 6.6.1 (our patched build) on the structure above, with a Gaussian smearing of 0.08 eV and no spin–orbit coupling. Our own script unfolds its orbitals by projecting them on the host's Bloch states. A doped cell's band edge is where most of the weight of the host's edge state has gone, so the dopant's own states may lie in the gap beyond it. Where the dopant splits degenerate states, an edge or valley is the mean of those that fold onto one k-point of the cell. Changes are from the same cell with no dopant, and an edge's own shift is against the mean potential at the cores of the host's atoms beyond the dopant's neighbours. A share on an atom is that of the weight within all the atoms' spheres. Carriers count as free where over half of their orbital (or 35%, if that gives a whole number of them) lies on the host's few states nearest the edge, or nearly all on its nearest dozen, and the edge itself holds some. Two filled orbitals that share one such state evenly count as one. The plane waves reach 430 eV, with the PAW files I_GW, In_d_GW and O_GW. The undoped host's Fermi surface for that many carriers comes from fine k-meshes of its primitive cell, in the same method, at 0 K, and gives the rigid bands' values. The unfolded band's shift and slope at one pair of k-points then give the values with the dopant, and those with the same carriers in a uniform background in its place. Those points lie away from the array's Bragg planes, on HSE06's surface for the nearest of 0.5, 1, 2 or 3 carriers in the cell. An ordered array also slows an orbital just by mixing in the host's states that it folds nearby, as a random alloy wouldn't. So the slope is divided by that which the same mixture of up to 14 of the nearest would have in the rigid bands. The Fermi level and the edges keep the array's repulsion between those states, except among nearly level ones, whose mean is taken. The optical mass is ne²/ε₀ωp², with ωp unscreened, so a measured plasma edge lies lower by about √ε∞. It has no enhancement by phonons. None of these functionals has the carriers' dynamical screening, which narrows a real doped crystal's gap, and only the hybrid has part of their exchange. The absorption edge is the lowest vertical transition that the carriers don't block, whether or not it's allowed, with no excitons or band tails. The band that holds no carriers is taken to shift as its edge does. Levels are from the doped cell's valence edge, and their ranges are over the k-points that were run. The dopant's own are the states with over a quarter of their weight on it, within the energies that were looked at.", "known_error": "The masses missed our check against measured plasma energies: for 10 pairs of host and dopant, HSE06's median error was 32%, and the meta-GGAs' 19 to 34%. In HSE06, Mo in In₂O₃ got no mass, and counts as a miss. P in Ge was within 1%, Sn in In₂O₃ about 10% too light, C in GaAs 45% too heavy, and Nb in SrTiO₃ 65% too light. Two labs' masses for Al in ZnO themselves differ by a factor of 1.8. The rise of the absorption edge, or of the Fermi level over the valence edge, missed our check: for 10 donors in oxides and GaN, HSE06's was always above the measured one, by a median of 0.24 eV, or 82%, and the meta-GGAs' by 0.23 to 0.29 eV. It had the right order in 39 of the 41 pairs of one lab's samples that differ by over 0.05 eV. The gap's narrowing by carriers missed our check: for Si in β-Ga₂O₃ and Zn in GaAs, HSE06 gave only about 12% of that inferred from measurements, and the meta-GGAs about 5%. In our tests on F in ZnO and Al in Si, a cutoff of 620 eV with finer grids moved the meta-GGAs' change of gap, Fermi level and mass by at most 1%. For Al in 54 atoms of Si, a finer k-mesh moved HSE06's by 3%, 1% and under 1%. The array's shape matters. For 147 dopants in two shapes of cell, scaled to one concentration, r²SCAN's change of gap differed by a median of 0.012 eV (28% of it), and for one in ten by over 0.04 eV, or more than its own size. Between two shapes of cell, for 120 donors and acceptors in r²SCAN, the dopant's effect on the Fermi level differed by a median of 0.006 eV (2% of its depth), and for one in ten by over 0.04 eV (9%). Its effect on the mass differed by under 4% of the mass for nine in ten. ", "HSE06, a screened hybrid": {"k_mesh": "2×2×2, shifted off Γ", "spin": "It was run without spin.", "outcome": "Each dopant gives 1 free electron to the host's conduction band, or 1.9×10²¹ cm⁻³.", "undoped_gap_eV": 2.587, "gap_change_eV": -0.044, "conduction_edge": {"shift_eV": -0.137, "weight_kept_percent": 91, "on_the_dopant_percent": 2.9}, "valence_edge": {"shift_eV": -0.093, "weight_kept_percent": 83, "on_the_dopant_percent": 7.3, "split_between": [{"shift_eV": -0.189, "weight_percent": 16}, {"shift_eV": -0.038, "weight_percent": 53}]}, "free_electrons": {"with_the_dopant": {"fermi_level_above_the_conduction_edge_eV": 1.747, "fermi_level_above_the_valence_edge_eV": 4.291, "absorption_edge's_rise_eV": 1.725, "optical_mass_in_electron_masses": 0.437, "unscreened_plasma_energy_eV": 2.45}, "undoped_in_a_uniform_background": {"gap_change_eV": -0.203, "fermi_level_above_the_conduction_edge_eV": 1.774, "absorption_edge's_rise_eV": 1.592, "optical_mass_in_electron_masses": 0.427, "unscreened_plasma_energy_eV": 2.48}, "undoped_with_rigid_bands": {"fermi_level_above_the_conduction_edge_eV": 1.708, "absorption_edge's_rise_eV": 1.73, "optical_mass_in_electron_masses": 0.44, "unscreened_plasma_energy_eV": 2.45, "states_at_the_fermi_level_per_eV_cm3": 2.3e+21}}, "band_at_the_fermi_surface": {"slope_over_the_undoped_band's": 1.01, "with_only_the_seven_nearest_put_down_to_the_array": 1.0, "with_the_array's_own_slowing": 0.98, "weight_kept_percent": 88, "on_the_dopant_percent": 3.4, "mostly_in_its_shell": "p", "on_the_replaced_atom_when_undoped_percent": 2.0}, "impurity_bands_in_the_gap": [{"range_at_its_few_k_points_eV": [0.01, 0.4], "on_the_dopant_percent": 20, "on_its_neighbours_percent": 4, "can_hold_electrons": 4}, {"mean_eV": 0.74, "range_eV": [0.72, 0.76], "filled_percent": 100, "on_the_dopant_percent": 29, "on_its_neighbours_percent": 4, "can_hold_electrons": 2}], "dopant's_own_levels": [{"shell": "p", "lies": "in the gap", "mean_eV": 0.31, "range_eV": [0.26, 0.35], "filled_percent": 100, "on_the_dopant_percent": 28}, {"shell": "p", "lies": "in the gap", "mean_eV": 0.74, "range_eV": [0.73, 0.76], "filled_percent": 100, "on_the_dopant_percent": 29}], "energies_looked_at_eV": [-1.0, 6.0], "notes": ["Its k-mesh is too coarse to give a wide band's mean level or filling, and may part one such band into several entries."]}, "r²SCAN, a meta-GGA": {"k_mesh": "5×5×5, through Γ", "spin": "It was run without spin.", "outcome": "Each dopant gives 1 free electron to the host's conduction band, or 1.9×10²¹ cm⁻³.", "undoped_gap_eV": 1.647, "gap_change_eV": 0.129, "conduction_edge": {"shift_eV": 0.042, "weight_kept_percent": 90, "on_the_dopant_percent": 2.6}, "valence_edge": {"shift_eV": -0.087, "weight_kept_percent": 83, "on_the_dopant_percent": 1.8, "split_between": [{"shift_eV": -0.188, "weight_percent": 14}, {"shift_eV": -0.099, "weight_percent": 7}, {"shift_eV": -0.028, "weight_percent": 51}]}, "free_electrons": {"with_the_dopant": {"fermi_level_above_the_conduction_edge_eV": 1.662, "fermi_level_above_the_valence_edge_eV": 3.439, "absorption_edge's_rise_eV": 1.813, "optical_mass_in_electron_masses": 0.475, "unscreened_plasma_energy_eV": 2.35}, "undoped_in_a_uniform_background": {"gap_change_eV": -0.041, "fermi_level_above_the_conduction_edge_eV": 1.702, "absorption_edge's_rise_eV": 1.682, "optical_mass_in_electron_masses": 0.462, "unscreened_plasma_energy_eV": 2.39}, "undoped_with_rigid_bands": {"fermi_level_above_the_conduction_edge_eV": 1.691, "absorption_edge's_rise_eV": 1.713, "optical_mass_in_electron_masses": 0.462, "unscreened_plasma_energy_eV": 2.39, "states_at_the_fermi_level_per_eV_cm3": 2.4e+21}, "rigid_bands'_change_with_spin_orbit_coupling": {"fermi_level's_depth_eV": -0.002, "optical_mass_percent": 0}}, "band_at_the_fermi_surface": {"slope_over_the_undoped_band's": 0.97, "with_only_the_seven_nearest_put_down_to_the_array": 0.97, "with_the_array's_own_slowing": 0.95, "weight_kept_percent": 87, "on_the_dopant_percent": 3.2, "mostly_in_its_shell": "p", "on_the_replaced_atom_when_undoped_percent": 1.9}, "impurity_bands_in_the_gap": [{"mean_eV": 0.19, "range_eV": [0.11, 0.28], "filled_percent": 100, "on_the_dopant_percent": 22, "on_its_neighbours_percent": 5, "can_hold_electrons": 2}, {"mean_eV": 0.6, "range_eV": [0.55, 0.65], "filled_percent": 100, "on_the_dopant_percent": 25, "on_its_neighbours_percent": 4, "can_hold_electrons": 2}], "energies_looked_at_eV": [-1.1, 5.3]}, "TASK, a meta-GGA made for band gaps": {"k_mesh": "5×5×5, through Γ", "spin": "It was run without spin.", "outcome": "Each dopant gives 1 free electron to the host's conduction band, or 1.9×10²¹ cm⁻³.", "undoped_gap_eV": 2.665, "gap_change_eV": -0.001, "conduction_edge": {"shift_eV": -0.072, "weight_kept_percent": 91, "on_the_dopant_percent": 2.6}, "valence_edge": {"shift_eV": -0.071, "weight_kept_percent": 80, "on_the_dopant_percent": 1.8, "split_between": [{"shift_eV": -0.193, "weight_percent": 12}, {"shift_eV": -0.094, "weight_percent": 10}, {"shift_eV": -0.022, "weight_percent": 50}]}, "free_electrons": {"with_the_dopant": {"fermi_level_above_the_conduction_edge_eV": 1.581, "fermi_level_above_the_valence_edge_eV": 4.245, "absorption_edge's_rise_eV": 1.606, "optical_mass_in_electron_masses": 0.473, "unscreened_plasma_energy_eV": 2.36}, "undoped_in_a_uniform_background": {"gap_change_eV": -0.098, "fermi_level_above_the_conduction_edge_eV": 1.611, "absorption_edge's_rise_eV": 1.538, "optical_mass_in_electron_masses": 0.458, "unscreened_plasma_energy_eV": 2.4}, "undoped_with_rigid_bands": {"fermi_level_above_the_conduction_edge_eV": 1.593, "absorption_edge's_rise_eV": 1.618, "optical_mass_in_electron_masses": 0.46, "unscreened_plasma_energy_eV": 2.39, "states_at_the_fermi_level_per_eV_cm3": 2.4e+21}}, "band_at_the_fermi_surface": {"slope_over_the_undoped_band's": 0.97, "with_only_the_seven_nearest_put_down_to_the_array": 0.97, "with_the_array's_own_slowing": 0.95, "weight_kept_percent": 87, "on_the_dopant_percent": 3.1, "mostly_in_its_shell": "p", "on_the_replaced_atom_when_undoped_percent": 1.9}, "impurity_bands_in_the_gap": [{"mean_eV": 0.19, "range_eV": [0.11, 0.28], "filled_percent": 100, "on_the_dopant_percent": 23, "on_its_neighbours_percent": 5, "can_hold_electrons": 2}, {"mean_eV": 0.65, "range_eV": [0.6, 0.69], "filled_percent": 100, "on_the_dopant_percent": 25, "on_its_neighbours_percent": 4, "can_hold_electrons": 2}], "energies_looked_at_eV": [-1.1, 6.2]}, "LAK, a meta-GGA made for gaps and bonding": {"k_mesh": "5×5×5, through Γ", "spin": "It was run without spin.", "outcome": "Each dopant gives 1 free electron to the host's conduction band, or 1.9×10²¹ cm⁻³.", "undoped_gap_eV": 1.915, "gap_change_eV": 0.164, "conduction_edge": {"shift_eV": 0.074, "weight_kept_percent": 90, "on_the_dopant_percent": 2.6}, "valence_edge": {"shift_eV": -0.089, "weight_kept_percent": 83, "on_the_dopant_percent": 1.9, "split_between": [{"shift_eV": -0.187, "weight_percent": 14}, {"shift_eV": -0.097, "weight_percent": 9}, {"shift_eV": -0.029, "weight_percent": 49}]}, "free_electrons": {"with_the_dopant": {"fermi_level_above_the_conduction_edge_eV": 1.619, "fermi_level_above_the_valence_edge_eV": 3.698, "absorption_edge's_rise_eV": 1.802, "optical_mass_in_electron_masses": 0.475, "unscreened_plasma_energy_eV": 2.35}, "undoped_in_a_uniform_background": {"gap_change_eV": -0.014, "fermi_level_above_the_conduction_edge_eV": 1.66, "absorption_edge's_rise_eV": 1.665, "optical_mass_in_electron_masses": 0.461, "unscreened_plasma_energy_eV": 2.39}, "undoped_with_rigid_bands": {"fermi_level_above_the_conduction_edge_eV": 1.654, "absorption_edge's_rise_eV": 1.674, "optical_mass_in_electron_masses": 0.462, "unscreened_plasma_energy_eV": 2.39, "states_at_the_fermi_level_per_eV_cm3": 2.4e+21}}, "band_at_the_fermi_surface": {"slope_over_the_undoped_band's": 0.97, "with_only_the_seven_nearest_put_down_to_the_array": 0.97, "with_the_array's_own_slowing": 0.95, "weight_kept_percent": 87, "on_the_dopant_percent": 3.1, "mostly_in_its_shell": "p", "on_the_replaced_atom_when_undoped_percent": 1.9}, "impurity_bands_in_the_gap": [{"mean_eV": 0.2, "range_eV": [0.12, 0.29], "filled_percent": 100, "on_the_dopant_percent": 22, "on_its_neighbours_percent": 5, "can_hold_electrons": 2}, {"mean_eV": 0.61, "range_eV": [0.56, 0.66], "filled_percent": 100, "on_the_dopant_percent": 25, "on_its_neighbours_percent": 4, "can_hold_electrons": 2}], "energies_looked_at_eV": [-1.0, 5.6]}, "agreement": "The methods agree on the number of free carriers. At the undoped lattice the gap narrows in HSE06, and widens in r²SCAN and LAK, and changes by no more than 0.01 eV in TASK. Against the rigid bands', the optical mass changes by no more than 8% in HSE06, r²SCAN, TASK and LAK."}, "run_times": ["PBEsol relaxation of a doped cell in VASP, 6 runs (80 atoms): 421 to 846 s each on 8 vCPUs (AMD EPYC).", "r²SCAN relaxation of a doped cell in VASP, 2 runs (80 atoms): 3,862 to 6,444 s each on 32 vCPUs (Intel Xeon).", "r²SCAN relaxation of a doped cell in VASP (40 atoms): 2,253 s on 16 vCPUs (AMD EPYC).", "r²SCAN bands of the doped cell in VASP (40 atoms): 2,956 s on 32 vCPUs (Intel Xeon).", "r²SCAN stress of the doped cell in VASP (40 atoms): 1,697 s on 32 vCPUs (AMD EPYC).", "r²SCAN stress of the undoped cell in VASP (40 atoms): 1,062 s on 16 vCPUs (AMD EPYC).", "r²SCAN bands of the undoped cell in VASP (40 atoms): 1,130 s on 16 vCPUs (AMD EPYC).", "r²SCAN bands of the undoped cell with carriers in a uniform background in VASP (40 atoms): 519 s on 16 vCPUs (AMD EPYC).", "TASK bands of the doped cell in VASP (40 atoms): 2,865 s on 32 vCPUs (AMD EPYC).", "TASK bands of the undoped cell in VASP (40 atoms): 788 s on 16 vCPUs (AMD EPYC).", "TASK bands of the undoped cell with carriers in a uniform background in VASP (40 atoms): 1,267 s on 16 vCPUs (Intel Xeon).", "LAK bands of the doped cell in VASP (40 atoms): 2,247 s on 32 vCPUs (AMD EPYC).", "LAK bands of the undoped cell in VASP (40 atoms): 787 s on 16 vCPUs (AMD EPYC).", "LAK bands of the undoped cell with carriers in a uniform background in VASP (40 atoms): 1,095 s on 16 vCPUs (AMD EPYC).", "HSE06 bands of the doped cell in VASP (40 atoms): 2,215 s on 32 vCPUs (AMD EPYC).", "HSE06 bands of the undoped cell in VASP (40 atoms): 1,181 s on 32 vCPUs (AMD EPYC).", "HSE06 bands of the undoped cell with carriers in a uniform background in VASP (40 atoms): 1,150 s on 32 vCPUs (AMD EPYC)."]}